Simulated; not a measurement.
{"formula": "V4CH3", "space_group": "R-3m", "property": "relaxed structure and formation energy", "method": {"name": "r²SCAN", "program": "dft", "known_error": "On magnetic metals in our tests, it missed measured formation enthalpies by 0.08 eV per atom and volumes by 2% on average. Its competing phases and elements may have used any of our builds. Put on one zero, their energies agreed within 0.13 meV per atom in nine of ten, but about one magnetic run in fifty ended in another state."}, "notes": ["A learned potential took the relaxation's first steps, and DFT finished it. No distortion of lower symmetry was looked for, except any that an order of spins or orbitals brings, so the crystal may be unstable against one.", "The hull is built from a list of measured and predicted phases of these elements, in the same method. Most of those were relaxed by a learned potential and then loosely by DFT, which in a few left the potential's cell as it was.", "In our tests the cohesive energies of 22 transition metals missed by 0.4 eV per atom on average, and a compound carries its elements' errors in proportion.", "The states at the Fermi level are averaged over about 0.1 eV.", "The formation energy leaves out zero-point energy, which matters with so much hydrogen.", "A label such as V1 counts that element's sites, in the structure's order.", "The formation energy is relative to bcc V, graphite and H₂ molecules."], "caution": "Some of these results are doubtful; see the notes after them.", "structure": {"cell": {"a": 2.86, "c": 27.151}, "sites": [["V", "6c", 0, 0, 0.1265], ["V", "6c", 0, 0, 0.3748], ["C", "3a", 0, 0, 0], ["H", "3b", 0, 0, 0.5], ["H", "6c", 0, 0, 0.247]], "relaxed_in": "r²SCAN", "before_relaxation": {"source": "a calculated one, made by putting other elements into a structure from the Materials Project or the Crystallography Open Database and relaxing it with the learned potential PET-OMat", "space_group": "R-3m", "cell": {"a": 2.864, "c": 27.495}, "sites": [["V", "6c", 0, 0, 0.126], ["V", "6c", 0, 0, 0.3749], ["C", "3a", 0, 0, 0], ["H", "3b", 0, 0, 0.5], ["H", "6c", 0, 0, 0.2468]]}}, "values": {"formation_energy_eV_per_atom": -0.337, "energy_above_hull_meV_per_atom": 67, "cohesive_energy_eV_per_atom": 4.5, "band_gap_eV": 0.0, "states_at_fermi_level_per_eV_per_atom": 0.57, "unenhanced_sommerfeld_coefficient_mJ_per_K2_per_mol_of_atoms": 1.36, "density_g_per_cm3": 5.67, "volume_Å3_per_atom": 8.01, "magnetic_order": "ferromagnetic", "kind_of_order_is_decided_in_this_method": false, "net_moment_μB_per_formula_unit": 1.06, "dimensions_of_bonding": 3, "is_polar": false, "nearest_neighbours_Å": {"V–H": 1.98, "V–C": 2.0}, "neighbours": {"V1": "6 H at 1.98 Å and 12 V (3 at 2.73, 3 at 2.84 and 6 at 2.86 Å) [VH₆ octahedron]", "V2": "3 C at 2.00 Å, 3 H at 2.05 Å and 12 V (3 at 2.79, 3 at 2.84 and 6 at 2.86 Å) [VC₃H₃ octahedron]", "C": "6 V at 2.00 Å", "H1": "6 V at 1.98 Å", "H2": "6 V (3 at 1.98 and 3 at 2.05 Å)"}, "lowest_mixture_of_other_formulas": [{"formula": "VH", "space_group": "Cccm", "share_of_atoms": 0.5, "formation_energy_eV_per_atom": -0.279, "structure_is_from": "OQMD"}, {"formula": "V2CH", "space_group": "P3m1", "share_of_atoms": 0.5, "formation_energy_eV_per_atom": -0.529, "structure_is_from": "our own calculations"}], "energy_above_that_mixture_meV_per_atom": 67}, "notes_on_the_results": {"notes": ["Through its 6 H, V1 shares edges with 12 V, and corners with 6 V (V–H–V 177 to 180°). Through its 3 C and 3 H, V2 shares edges with 12 V, and corners with 6 V (V–C/H–V 177 to 180°).", "Another structure of this formula, one from Alexandria in space group P2/c, lies 8 meV per atom below the crystal. That structure has a formation energy of −0.345 eV per atom and 8.0 Å³ per atom, and is listed with 16 atoms in its primitive cell. On its own mesh of k-points, that structure's gap is zero in r²SCAN.", "The magnetic order is undecided, since the lowest states are too close to rank with confidence. DFT often gives a metal weak moments that the real one lacks, so this one's may not be real."]}, "run_times": {"relaxation_and_ground_state": ["The learned potential PET-OMat, first guess at the structure, which DFT may not use (8 atoms): 12 s on 4 vCPUs (Intel Xeon).", "r²SCAN single point, 9 runs (8 atoms): from 7 s (675 k-points, light settings) to 25 s (1,568 k-points, spin-polarised) on 4 vCPUs (Intel Xeon), summing to 2.1 min.", "r²SCAN single point, 6 runs (16 atoms, spin-polarised): from 6 s (361 k-points, light settings) to 21 s (784 k-points) on 16 vCPUs (Intel Xeon), summing to 87 s.", "r²SCAN relaxation, 2 runs (spin-polarised): 13 s (8 atoms, 675 k-points, 7 steps) and 18 s (16 atoms, 361 k-points, 5 steps) on 16 vCPUs (Intel Xeon).", "r²SCAN relaxation (8 atoms, 675 k-points, 10 steps): 26 s on 4 vCPUs (Intel Xeon).", "r²SCAN single point, 2 runs (8 atoms, 675 k-points, spin-polarised, light settings): 73 s to 1.9 min each on 4 vCPUs (Intel Xeon).", "r²SCAN single point, 4 runs (spin-polarised, light settings): from 43 s (16 atoms, 392 k-points) to 2.1 min (32 atoms, 200 k-points) on 16 vCPUs (Intel Xeon), summing to 5.4 min.", "r²SCAN single point with band energies (8 atoms, 1,568 k-points, bands at 338 k-points, spin-polarised): 18 s on 16 vCPUs (Intel Xeon).", "Together these used 2.4 vCPU-hours."]}}